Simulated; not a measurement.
{"formula": "Rb3PbPu3Se8", "space_group": "R-3m", "property": "orbital make-up of the electronic states", "method": {"name": "r²SCAN+rVV10, with Löwdin's projections of the states", "program": "our DFT code", "known_error": "In our tests on 61 crystals, our DFT code and VASP agreed within 0.05 eV on a centre and 1 point on a share nine times in ten, but another choice of orbitals often changes a share by 10 to 60% of itself, and typically moves a centre by 0.1 eV, or by 0.3 for an early metal's d and 0.7 for a metal's p."}, "notes": ["Our DFT code projects the states on free atoms' orbitals, made orthogonal by Löwdin's method, and our own script averages over energy, so counts and shares are approximate.", "A shell's centre is the mean energy of the middle 80% of its filled states, over all its element's atoms, and its marks are the means around their 10% and 90% points. Its count includes its share of the bonds, so a formally empty shell has one too.", "Energies are from the Fermi level, and states are counted down to −12 eV, or −17 for Rb 4p, Pb 6s, Pb 6p, Pu 6d and Se 4p. A shell may have gaps between its marks, so its centre is a mean and needn't be a level. Weight in a distant band can pull a mark far out, and the centre too.", "In reality the 5f states of Pu are much changed by spin–orbit coupling and by correlation, which are left out, so their figures are only a rough guide.", "Densities of states are of both spins, and are converged to about 5%, except beside narrow peaks and in dips. Those at the Fermi level are averaged over about 0.1 eV, so beside a steep edge they take in its tail.", "The empty d shell of Rb isn't projected on, though those of Ca, Sr and Ba are. So the other atoms' figures take in part of that weight, and can read up to about a fifth higher than they would beside one of those three.", "The rest of the states lies in shells that aren't named, such as most elements' outer s, or in no orbital, as between the atoms. Most metals' empty p shells aren't projected on, so their neighbours' counts and shares take in part of that weight.", "The d shell of Pu is wide enough to take in part of the neighbours' states, so its weight in the filled states and at the Fermi level can be too high.", "These states are calculated without spin–orbit coupling, which would split Pb 6p, Rb 4p and Se 4p.", "The remaining notes are on the crystal's structure and ground state.", "A partly filled 5f shell has several states in r²SCAN, and a calculation can end in one that is up to 0.1 eV per atom above the lowest, with another gap and another ranking of the magnetic orders.", "r²SCAN puts the filled 5f levels of plutonium too high and the empty ones too low, which can close a gap, and then makes its magnetic order unreliable.", "r²SCAN+rVV10 can give a metal moments that are too large, or that the real one lacks, and can choose the wrong order."], "caution": "The crystal's structure or ground state is in some doubt; see the notes after the results.", "values": {"filled_shells": {"Rb 4p": {"electrons_per_atom": 6.0, "centre_eV": -11.2, "lower_mark_eV": -11.6, "upper_mark_eV": -11.1}, "Pb 6s": {"electrons_per_atom": 1.9, "centre_eV": -6.72, "lower_mark_eV": -8.8, "upper_mark_eV": -0.7}, "Pb 6p": {"electrons_per_atom": 1.6, "centre_eV": null, "lower_mark_eV": null, "upper_mark_eV": -1.6}, "Pu 6d": {"electrons_per_atom": 2.2, "centre_eV": null, "lower_mark_eV": null, "upper_mark_eV": -1.5}, "Pu 5f": {"electrons_per_atom": 5.1, "centre_eV": -1.47, "lower_mark_eV": -2.3, "upper_mark_eV": -0.5}, "Se 4p": {"electrons_per_atom": 4.6, "centre_eV": -2.17, "lower_mark_eV": -3.4, "upper_mark_eV": -1.0}}, "states_at_the_fermi_level_per_eV_per_atom": 0.59, "mean_states_per_eV_per_atom_in_ranges_from_the_fermi_level": {"−1.5 to 0 eV": 0.84, "−0.3 to 0 eV": 0.26, "0 to 0.3 eV": 0.55, "0 to 1.5 eV": 0.35}, "shares_at_the_fermi_level_percent": {"Pu 5f": 92, "Se 4p": 4, "Pu 6d": 2, "the rest": 1}, "states_at_the_fermi_level_per_eV_per_atom_of_its_element": {"Pb 6s": 0.005, "Pb 6p": 0.029, "Pu 6d": 0.062, "Pu 5f": 2.74, "Se 4p": 0.048}}, "structure": {"cell": {"a": 8.524, "c": 23.514}, "sites": [["Rb", "9d", 0.5, 0, 0.5], ["Pb", "3a", 0, 0, 0], ["Pu", "9e", 0.5, 0, 0], ["Se", "6c", 0, 0, 0.2674], ["Se", "18h", 0.1559, 0.8441, 0.6005]], "relaxed_in": "r²SCAN+rVV10", "starting_structure": "a calculated one from the Alexandria database"}, "ground_state": {"method": "r²SCAN+rVV10", "program": "our DFT code", "energy_above_hull_meV_per_atom": 32, "magnetic_order": "ferromagnetic", "kind_of_order_is_decided_in_this_method": false}, "notes_on_the_results": {"notes": ["Part of Pb 6p lies far down, among the s bands, which pull its lower mark down to −10.9 eV, and can pull its centre too, which comes out at −3.44 eV, so neither is given as a value.", "Part of Pu 6d lies far down, among the s bands, which pull its lower mark down to −12.4 eV, and can pull its centre too, which comes out at −4.29 eV, so neither is given as a value.", "Within 1.5 eV of the Fermi level the density of states, per eV and atom and averaged over about 0.1 eV, is highest (2.21) at −1.45 eV. It stays above half of that from −2.73 to −1.18 eV, which reaches beyond those 1.5 eV. Within 1.5 eV of the Fermi level it is lowest (0.000) at +1.40 eV.", "The remaining notes are on the crystal's structure and ground state.", "The ground state's moments on plutonium are the spins alone, without the orbital moments that spin–orbit coupling brings. The real moments on plutonium, and their order, may be quite different, or they may vanish.", "The magnetic order is undecided, since the lowest states are too close to rank with confidence.", "A distortion to a lower symmetry strains the crystal by up to 0.7% and shifts atoms by up to 0.02 Å, which is averaged out in the structure that is given.", "Spin–orbit coupling takes the ground state's density of states at the Fermi level from 0.59 to 0.85 per eV per atom. So large a change may come from a sharp peak, and is then unreliable."]}, "run_times": {"this_property": ["Our DFT code, r²SCAN+rVV10 single point with density of states (15 atoms, 5×5×5 k-mesh, 900-point k-mesh for the density of states, spin-polarised): 52 min on 16 vCPUs (Intel Xeon)."]}}